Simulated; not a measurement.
{"formula": "Sc3GeN2", "space_group": "P6_3/mmc", "property": "relaxed structure and formation energy", "method": {"name": "r²SCAN", "program": "dft", "known_error": "On compounds other than oxides and halides in our tests, it missed measured formation enthalpies by 0.06 eV per atom and volumes by 1.6% on average. Its competing phases and elements may have used one too. Put on one zero, their energies agreed within 0.13 meV per atom in nine of ten, but about one magnetic run in fifty ended in another state."}, "notes": ["A learned potential took the relaxation's first steps, and DFT finished it. No distortion of lower symmetry was looked for, except any that an order of spins or orbitals brings, so the crystal may be unstable against one.", "The hull is built from a list of measured and predicted phases of these elements, in the same method. Most of those were relaxed by a learned potential and then loosely by DFT, which in a few left the potential's cell as it was.", "In our tests the cohesive energies of 22 transition metals missed by 0.4 eV per atom on average, and a compound carries its elements' errors in proportion.", "The states at the Fermi level are averaged over about 0.1 eV.", "A label such as Sc1 counts that element's sites, in the structure's order.", "The formation energy is relative to hcp Sc (ferromagnetic in r²SCAN, unlike the real metal; the moments lower it by about 40 meV per atom), diamond Ge and N₂ molecules.", "Our list of phases has no other structure of this formula, so none was compared."], "values": {"formation_energy_eV_per_atom": -1.704, "energy_above_hull_meV_per_atom": 47, "cohesive_energy_eV_per_atom": 5.96, "band_gap_eV": 0.0, "states_at_fermi_level_per_eV_per_atom": 0.18, "unenhanced_sommerfeld_coefficient_mJ_per_K2_per_mol_of_atoms": 0.43, "density_g_per_cm3": 4.66, "volume_Å3_per_atom": 13.98, "magnetic_order": "none", "dimensions_of_bonding": 3, "is_polar": false, "nearest_neighbours_Å": {"Sc–N": 2.19, "Sc–Ge": 2.87}, "neighbours": {"Sc1": "6 N at 2.29 Å and 12 Sc (6 at 3.11 and 6 at 3.22 Å) [ScN₆ octahedron]", "Sc2": "3 N at 2.19 Å, 3 Ge at 2.87 Å and 9 Sc (3 at 3.11 and 6 at 3.22 Å)", "Ge": "6 Sc at 2.87 Å", "N": "6 Sc (3 at 2.19 and 3 at 2.29 Å) [NSc₆ octahedron, angles 88 to 95°]"}, "shortest_distances_of_other_pairs_Å": {"Ge–Ge": 3.22}, "lowest_mixture_of_other_formulas": [{"formula": "ScN", "space_group": "Fm-3m", "share_of_atoms": 0.667, "formation_energy_eV_per_atom": -2.18, "structure_is_from": "the Materials Project"}, {"formula": "ScGe", "space_group": "Cmcm", "share_of_atoms": 0.333, "formation_energy_eV_per_atom": -0.895, "structure_is_from": "the Materials Project"}], "energy_above_that_mixture_meV_per_atom": 47}, "structure": {"cell": {"a": 3.22, "c": 18.689}, "sites": [["Sc", "2a", 0, 0, 0], ["Sc", "4f", "1/3", "2/3", 0.1333], ["Ge", "2b", 0, 0, 0.25], ["N", "4f", "1/3", "2/3", 0.5712]], "relaxed_in": "r²SCAN", "before_relaxation": {"source": "a calculated one from the Open Quantum Materials Database", "space_group": "P6_3/mmc", "cell": {"a": 3.215, "c": 18.812}, "sites": [["Sc", "2a", 0, 0, 0], ["Sc", "4f", "1/3", "2/3", 0.1324], ["Ge", "2b", 0, 0, 0.25], ["N", "4f", "1/3", "2/3", 0.571]]}}, "notes_on_the_results": {"notes": ["The relaxed crystal is itself among the listed phases, one from OQMD.", "No lower state came from starting with parallel spins."]}, "run_times": {"relaxation_and_ground_state": ["The learned potential PET-MAD, first guess at the structure, which DFT may not use (12 atoms): 13 s on 4 vCPUs (AMD EPYC).", "r²SCAN single point, 5 runs (12 atoms): from 9 s (242 k-points, light settings) to 13 s (242 k-points, spin-polarised, light settings) on 4 vCPUs (AMD EPYC), summing to 55 s.", "r²SCAN relaxation, 2 runs (12 atoms, 5 steps): 6 s (288 k-points) and 8 s (675 k-points) on 16 vCPUs (AMD EPYC).", "r²SCAN single point with band energies (12 atoms, 432 k-points, bands at 138 k-points): 5 s on 16 vCPUs (AMD EPYC).", "Together these used 9.6 vCPU-minutes."]}}